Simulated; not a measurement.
{"case": "Mg in place of Ga at the interface of TiN(111) on GaN(10-10)", "method": "The results below are calculated by density functional theory, and not measured. Each follows the name of its functional. The learned potential PET-MAD relaxed 78 starting structures. From its lowest and displacements of the best, r²SCAN in our DFT code (PAW, 500 eV, Gaussian smearing of 0.1 eV) relaxed 15 to 0.02 eV/Å on a shifted 4×4 k-mesh, and gave the listed sites' values on 8×8. The slab has a dipole correction. Its two ends are held, at the distance that PET-MAD's relaxation or else the clean cell gave, unless r²SCAN's stress across it was over 0.3 GPa and so reset that. HSE06, also in our DFT code, ran on the whole cell at r²SCAN's structures. Its value is its difference from r²SCAN on 5×5, added to r²SCAN's. Taking that on 4×4 instead moves the energies and shifts that are given by up to 0.02 eV. For 4 of HSE06's sites our DFT code warned that a state with a gap or unpaired electrons might lie lower, which wasn't pursued. Band edges are the bulk crystal's in the same functional, placed in the cell by the potential at its atoms. For the lower density, only each region's lowest site, and any undistorted rival of a distorted one, were relaxed again by r²SCAN in a wider cell, with spin where they had it and values on 3×3. The meshes leave a change of under about 0.03 eV between the densities unresolved. A site has spin only where a moment is given. Nothing has spin–orbit coupling.", "check_against_measurements": "Too few measurements were found to check this method on compounds: r²SCAN missed 5 measured shifts of the barrier, all but one by hydrogen at an unknown density, by 0.06 eV (root mean square), against 0.14 eV for guessing no change. At contacts on Si and Ge the same method failed its checks of both segregation energies and shifts. No measurement tested a segregation or partition energy at a contact on a compound, which site is lowest, the barriers themselves, or any value in HSE06 or at the lower density.", "numerical_checks": "In 24 cases at contacts, r²SCAN single points in VASP came within 0.08 eV of our DFT code's for one segregation energy each and any shift, and a finer k-mesh moved those by up to 0.04 eV. A longer search found no lower site for that energy but for a form of Se in Si that only a dense sheet can take. A slab thinner by a fifth moved four dopants' energies at one contact by up to 0.07 eV from the semiconductor's interior and 0.13 eV from the metal's.", "limits": "This is one ordered interface at 0 K, with one dopant atom in each cell. It has no steps, dislocations, vacancies, clusters or second phases, which can dominate a real sample, and nothing tests whether so much of the dopant would dissolve.", "interface": "Calculated figures here are r²SCAN's, unless another method is named. TiN (rock salt, space group Fm-3m, with a = 4.23 Å before straining) is laid with its (111) face on GaN(10-10), and its [−1 −1 2] direction along the semiconductor's [0 0 0 1]. The semiconductor has r²SCAN's own lattice, and the contact is strained to fit it, by +0.0% along that direction and +6.4% across it. That leaves it under a mean tension of 10.9 GPa, which a relaxed film lacks. That stress lowers a dopant's energy inside the contact by about 0.34 eV for each 5 Å³ that it adds, and does the opposite for one that shrinks the crystal. This orientation was picked because it fits a small cell, and needn't be the one in which a real film grows. The GaN ends in a plane of 2 Ga and 2 N. The next plane has 4 N and 2 Ti, and the one over it 2 Ti. At the interface, 2 Ti lie off the contact's own sites, and are counted with it. The bonds from the semiconductor to the contact, up to 1.2 times the sum of the covalent radii, are 2 Ga–N of 1.97 Å and 2 N–Ti of 1.97 Å. The slab has 23 Å of the semiconductor under 17 Å of the contact. The contact's far face is held on the strained crystal's sites, and is bare. Hydrogen closes every bond of the semiconductor's far face. The learned potential PET-MAD searched over where the contact begins and how the two lie, and r²SCAN relaxed 2 of its lowest structures. The lowest of those was taken, with chemical potentials in the middle of their range. Short anneals with that potential then found no lower arrangement of the same atoms. The search may have missed a lower structure, and kept only abrupt ones, so any mixing or further reaction of the two crystals is left out. The structure wasn't compared with a measured one.", "definitions": "The segregation energy is that of the cell with Mg on the lowest site found at the interface, less that with it on the lowest found in one side's interior, both in place of Ga. It is negative where the dopant prefers the interface, which reaches from about 4.0 Å under the boundary to 4.1 Å over it. The boundary is the height at which GaN, below, meets TiN. The energies in sites count from that lowest site at the interface. Every cell is neutral and has one dopant, so in an interior too the dopants form a sheet. Its carriers can pass to the other side, 1 to 2 nm away, so that reference isn't a bulk crystal's at a set Fermi level. The shift is the doped cell's barrier for electrons less the clean cell's, from the electrostatic potential at the deep atoms of each side, so that it includes any band bending in the first 1 to 2 nm. The barrier for holes changes by as much the other way. A barrier lies between the Fermi level and a band edge of bulk GaN, and is negative where the Fermi level is in that band. Mg was also tried in place of Ti, with DFT only where the potential put that near the lowest. Sites that replace different atoms are compared at the chemical potentials that the crystals GaN and TiN set. It wasn't tried in place of N or as an interstitial, where it may lie lower.", "warnings": ["Inside GaN the dopant trades some charge with TiN, which lowers that reference by an amount that depends on its depth and density.", "Some of these results are doubtful; see the notes after them."], "dopant_density_in_1e14_per_cm2": 3.03, "segregation_energy_eV": {"from the interior of GaN": {"r2SCAN": -1.74, "HSE06": -2.16}}, "electron_barrier_shift_eV": {"r2SCAN": 0.84, "HSE06": 0.9}, "lowest_site_at_the_interface": {"relaxed_in": "r2SCAN", "place": "the first atomic layer of GaN", "sort": "in place of Ga", "height_over_the_boundary_A": -0.9, "neighbours": "4 N at 2.00 to 2.16 Å", "replaces_atom": 65}, "barriers_eV": {"r2SCAN": {"clean": {"for electrons": 0.66, "for holes": 1.69}, "doped": {"for electrons": 1.5, "for holes": 0.85}}, "HSE06": {"clean": {"for electrons": 0.93, "for holes": 2.27}, "doped": {"for electrons": 1.83, "for holes": 1.37}}}, "at_a_lower_density_in_r2SCAN": {"dopant_density_in_1e14_per_cm2": 0.76, "segregation_energy_eV": {"from the interior of GaN": -1.19}, "electron_barrier_shift_eV": 0.2, "neighbours_at_the_interface": "4 N at 2.02 to 2.12 Å"}, "sites": [{"relaxed_in": "r2SCAN", "place": "the interior of GaN", "sort": "in place of Ga", "height_over_the_boundary_A": -12.0, "neighbours": "4 N at 2.03 to 2.04 Å", "replaces_atom": 39, "counts_as_the_interface": false, "energy_eV": {"r2SCAN": 1.74, "HSE06": 2.16}, "raises_the_upper_ends_levels_against_the_lowers_by_eV": {"r2SCAN": -1.7}}, {"relaxed_in": "r2SCAN", "place": "the sixth atomic layer of GaN", "sort": "in place of Ga", "height_over_the_boundary_A": -7.4, "neighbours": "4 N at 2.03 Å", "replaces_atom": 45, "counts_as_the_interface": false, "energy_eV": {"r2SCAN": 1.56}, "raises_the_upper_ends_levels_against_the_lowers_by_eV": {"r2SCAN": -1.65}}, {"relaxed_in": "r2SCAN", "place": "the third atomic layer of GaN", "sort": "in place of Ga", "height_over_the_boundary_A": -3.7, "neighbours": "4 N at 2.00 to 2.12 Å", "replaces_atom": 61, "counts_as_the_interface": true, "energy_eV": {"r2SCAN": 0.98, "HSE06": 1.09}, "electron_barrier_shift_eV": {"r2SCAN": 1.65, "HSE06": 2.24}}, {"relaxed_in": "r2SCAN", "place": "the second atomic layer of GaN", "sort": "in place of Ga", "height_over_the_boundary_A": -1.9, "neighbours": "4 N at 2.01 to 2.02 Å", "replaces_atom": 63, "counts_as_the_interface": true, "energy_eV": {"r2SCAN": 0.49}, "electron_barrier_shift_eV": {"r2SCAN": 1.06}}, {"relaxed_in": "r2SCAN", "place": "the first atomic layer of GaN", "sort": "in place of Ga", "height_over_the_boundary_A": -0.9, "neighbours": "4 N at 2.00 to 2.16 Å", "replaces_atom": 65, "counts_as_the_interface": true, "energy_eV": {"r2SCAN": 0.0, "HSE06": 0.0}, "electron_barrier_shift_eV": {"r2SCAN": 0.84, "HSE06": 0.9}}, {"relaxed_in": "r2SCAN", "place": "the second atomic layer of TiN", "sort": "in place of Ti", "height_over_the_boundary_A": 2.1, "neighbours": "6 N at 2.03 to 2.47 Å and 3 Ti at 3.05 to 3.10 Å", "replaces_atom": 83, "counts_as_the_interface": true, "energy_eV": {"r2SCAN": -0.05, "HSE06": -0.06}, "electron_barrier_shift_eV": {"r2SCAN": -0.14, "HSE06": -0.11}}], "change_in_an_electrons_potential_energy": {"about": "In r²SCAN, with the dopant on that lowest site: the median over the other atoms in slices of 4 Å, against the deep atoms of GaN.", "height_over_the_boundary_A": [-24, -22, -18, -14, -10, -6, -2, 2, 6, 10, 14, 17], "eV": [0.0, 0.0, 0.0, 0.0, 0.0, 0.0, -0.1, -0.82, -0.83, -0.84, -0.83, -0.83]}, "structures": {"about": "Cartesian positions in Å, both relaxed in r²SCAN. The doped one has the lowest site at the interface, and began with the dopant displaced on a site that was already among the lowest. Atoms count from 1.", "cell": [[3.1829, 5.1839, 0.0], [-3.1829, 5.1839, 0.0], [0.0, 0.0, 56.4434]], "boundary_z": 32.0, "held_atoms": [1, 2, 3, 4, 17, 18, 19, 20, 33, 34, 35, 36, 114, 115, 121, 122, 128, 129, 135, 136], "clean": ["Ga -0.014 0.068 7.989", "N -0.014 8.463 8.123", "Ga 1.577 2.587 9.001", "N -1.606 5.836 8.976", "Ga -1.606 5.200 10.806", "N -1.606 3.245 10.819", "Ga -0.015 7.787 11.741", "N -0.015 5.835 11.733", "Ga -0.015 5.197 13.570", "N -0.015 3.243 13.575", "Ga 1.576 7.787 14.494", "N 1.576 5.834 14.491", "Ga 1.576 5.195 16.328", "N 1.576 3.242 16.331", "Ga -0.016 2.602 17.249", "N -0.016 0.650 17.247", "Ga -0.014 5.252 7.989", "N -0.014 3.280 8.123", "Ga 1.577 7.771 9.001", "N 1.577 5.836 8.976", "Ga 1.577 5.200 10.806", "N 1.577 3.245 10.819", "Ga -0.015 2.603 11.741", "N -0.015 0.651 11.733", "Ga 3.168 5.197 13.570", "N -0.015 8.427 13.575", "Ga 1.576 2.603 14.494", "N -1.607 5.834 14.491", "Ga -1.607 5.195 16.328", "N -1.607 3.242 16.331", "Ga -0.016 7.786 17.249", "N -0.016 5.833 17.247", "H -0.014 0.525 6.500", "H -0.014 8.107 7.168", "H -0.014 5.709 6.500", "H -0.014 2.923 7.168", "Ga 3.167 5.194 19.084", "N -0.016 8.425 19.087", "Ga 1.575 2.602 20.006", "N -1.608 5.833 20.002", "Ga -1.608 5.193 21.838", "N -1.608 3.240 21.845", "Ga -0.017 7.784 22.765", "N -0.016 5.832 22.755", "Ga -0.017 5.192 24.590", "N -0.017 3.239 24.606", "Ga -0.016 5.194 19.084", "N -0.016 3.241 19.087", "Ga 1.575 7.785 20.006", "N 1.575 5.833 20.002", "Ga 1.575 5.193 21.838", "N 1.575 3.240 21.845", "Ga -0.017 2.601 22.765", "N -0.016 0.648 22.755", "Ga 3.166 5.192 24.590", "N -0.017 8.423 24.606", "Ga 1.575 7.783 25.526", "N 1.575 5.831 25.502", "Ga 1.575 5.193 27.336", "N 1.575 3.238 27.373", "Ga -0.017 2.594 28.292", "N -0.017 0.647 28.238", "Ga 3.166 5.195 30.075", "N -0.017 8.440 30.151", "Ga 1.574 2.639 31.064", "N -1.608 5.859 30.902", "Ga 1.575 2.599 25.526", "N -1.608 5.831 25.502", "Ga -1.608 5.193 27.336", "N -1.608 3.238 27.373", "Ga -0.017 7.778 28.292", "N -0.017 5.831 28.238", "Ga -0.017 5.195 30.075", "N -0.017 3.256 30.151", "Ga -1.609 2.639 31.064", "N 1.574 5.859 30.902", "N 1.574 7.679 33.033", "Ti -1.609 5.760 32.867", "N -0.018 6.796 35.579", "Ti -0.018 10.165 36.540", "N -1.610 5.834 37.813", "N -0.018 10.044 33.175", "Ti -0.018 3.217 34.173", "N 1.573 4.025 35.467", "Ti 1.574 7.513 36.571", "N -0.018 3.285 37.835", "N -0.017 4.859 33.174", "Ti -0.018 8.400 34.173", "N -1.609 4.024 35.467", "Ti -1.610 7.513 36.571", "N -0.018 8.469 37.835", "N -1.609 7.678 33.034", "Ti 1.574 5.761 32.866", "N -0.018 1.612 35.579", "Ti -0.018 4.982 36.540", "N 1.573 5.834 37.813", "Ti 1.573 4.141 39.027", "N -0.018 10.174 40.216", "Ti -0.018 3.261 41.415", "Ti -0.019 6.722 39.020", "N 1.573 7.580 40.214", "Ti -1.610 5.847 41.405", "Ti -0.018 1.538 39.020", "N -1.610 7.580 40.214", "Ti 1.573 5.847 41.405", "Ti -1.610 4.141 39.027", "N -0.019 4.991 40.216", "Ti -0.019 8.445 41.415", "N 1.573 4.122 42.607", "Ti 1.573 7.578 43.804", "N -0.019 3.252 45.011", "Ti -0.019 6.705 46.219", "N 1.572 7.578 47.360", "Ti -1.611 5.889 48.745", "N -0.019 6.749 49.943", "N -0.019 6.713 42.604", "Ti -0.019 10.167 43.797", "N -1.610 5.844 45.010", "Ti 1.572 4.111 46.214", "N -0.019 10.171 47.360", "Ti -0.020 3.297 48.745", "N 1.572 4.157 49.943", "N -0.019 1.529 42.604", "Ti -0.019 4.983 43.798", "N 1.573 5.844 45.010", "Ti -1.611 4.111 46.214", "N -0.019 4.987 47.360", "Ti -0.020 8.481 48.745", "N -1.611 4.157 49.943", "N -1.610 4.122 42.607", "Ti -1.610 7.578 43.804", "N -0.019 8.436 45.011", "Ti -0.019 1.521 46.219", "N -1.610 7.578 47.360", "Ti 1.572 5.889 48.745", "N -0.019 1.565 49.943"], "doped": ["Ga -0.014 0.068 7.833", "N -0.014 8.463 7.967", "Ga 1.577 2.587 8.845", "N -1.606 5.836 8.820", "Ga -1.600 5.201 10.650", "N -1.599 3.246 10.663", "Ga -0.007 7.788 11.585", "N -0.008 5.836 11.578", "Ga -0.002 5.199 13.415", "N -0.002 3.245 13.419", "Ga 1.590 7.790 14.338", "N 1.590 5.837 14.336", "Ga 1.595 5.198 16.173", "N 1.596 3.245 16.175", "Ga 0.005 2.606 17.094", "N 0.004 0.653 17.093", "Ga -0.014 5.252 7.833", "N -0.014 3.280 7.967", "Ga 1.577 7.771 8.845", "N 1.577 5.836 8.820", "Ga 1.583 5.201 10.650", "N 1.584 3.246 10.663", "Ga -0.007 2.604 11.585", "N -0.008 0.652 11.578", "Ga 3.180 5.199 13.415", "N -0.002 8.429 13.419", "Ga 1.590 2.606 14.338", "N -1.593 5.837 14.336", "Ga -1.588 5.198 16.173", "N -1.587 3.245 16.175", "Ga 0.005 7.790 17.094", "N 0.004 5.837 17.093", "H -0.014 0.525 6.344", "H -0.014 8.107 7.012", "H -0.014 5.709 6.344", "H -0.014 2.923 7.012", "Ga 3.193 5.198 18.930", "N 0.011 8.429 18.932", "Ga 1.603 2.606 19.850", "N -1.581 5.837 19.849", "Ga -1.575 5.198 21.687", "N -1.574 3.245 21.690", "Ga 0.017 7.790 22.609", "N 0.018 5.837 22.604", "Ga 0.024 5.198 24.441", "N 0.026 3.245 24.447", "Ga 0.010 5.198 18.930", "N 0.011 3.245 18.932", "Ga 1.603 7.790 19.851", "N 1.602 5.837 19.849", "Ga 1.608 5.198 21.686", "N 1.609 3.245 21.688", "Ga 0.019 2.606 22.609", "N 0.017 0.653 22.604", "Ga 3.206 5.198 24.441", "N 0.023 8.429 24.447", "Ga 1.616 7.789 25.365", "N 1.616 5.835 25.360", "Ga 1.622 5.200 27.196", "N 1.623 3.248 27.219", "Ga 0.028 2.610 28.141", "N 0.036 0.657 28.107", "Ga 3.253 5.168 29.921", "N 0.079 8.441 29.972", "Mg 1.631 2.688 30.985", "N -1.553 5.778 30.882", "Ga 1.616 2.609 25.374", "N -1.567 5.840 25.356", "Ga -1.561 5.194 27.185", "N -1.560 3.242 27.197", "Ga 0.036 7.794 28.142", "N 0.026 5.840 28.107", "Ga 0.006 5.168 29.921", "N -0.001 3.257 29.971", "Ga -1.551 2.615 30.829", "N 1.631 5.812 30.795", "N 1.643 7.669 32.973", "Ti -1.541 5.640 32.748", "N 0.022 6.791 35.602", "Ti 0.071 10.164 36.488", "N -1.619 5.830 37.799", "N 0.002 10.010 33.201", "Ti 0.156 3.117 34.061", "N 1.547 4.017 35.508", "Ti 1.660 7.526 36.550", "N -0.035 3.292 37.839", "N 0.091 4.828 33.193", "Ti 0.110 8.298 34.036", "N -1.636 4.023 35.497", "Ti -1.517 7.522 36.566", "N -0.037 8.476 37.838", "N -1.529 7.553 33.126", "Ti 1.640 5.735 32.711", "N 0.008 1.609 35.596", "Ti 0.074 4.985 36.502", "N 1.564 5.833 37.802", "Ti 1.539 4.137 39.027", "N -0.036 10.178 40.213", "Ti -0.030 3.260 41.404", "Ti -0.050 6.721 39.031", "N 1.557 7.583 40.212", "Ti -1.621 5.850 41.403", "Ti -0.054 1.537 39.029", "N -1.626 7.583 40.212", "Ti 1.562 5.848 41.404", "Ti -1.645 4.138 39.022", "N -0.036 4.994 40.214", "Ti -0.030 8.444 41.404", "N 1.558 4.122 42.605", "Ti 1.558 7.582 43.802", "N -0.028 3.254 45.008", "Ti -0.021 6.703 46.214", "N 1.566 7.579 47.360", "Ti -1.611 5.889 48.745", "N -0.019 6.749 49.943", "N -0.033 6.714 42.603", "Ti -0.033 10.172 43.802", "N -1.620 5.845 45.009", "Ti 1.571 4.111 46.215", "N -0.027 10.171 47.360", "Ti -0.020 3.297 48.745", "N 1.572 4.157 49.943", "N -0.033 1.530 42.603", "Ti -0.033 4.989 43.803", "N 1.564 5.845 45.009", "Ti -1.612 4.111 46.216", "N -0.027 4.987 47.360", "Ti -0.020 8.481 48.745", "N -1.611 4.157 49.943", "N -1.625 4.122 42.605", "Ti -1.625 7.582 43.802", "N -0.028 8.438 45.008", "Ti -0.021 1.519 46.215", "N -1.617 7.579 47.360", "Ti 1.572 5.889 48.745", "N -0.019 1.565 49.943"]}, "notes_on_the_results": {"warnings": ["On some of the other sites r²SCAN's Fermi level reaches a band edge, which limits their shifts.", "In r²SCAN a site about halfway to the interior of GaN differs from the like site there by −0.18 eV, so that reference depends on its depth or its neighbours.", "In r²SCAN the segregation energy from GaN changes by +0.55 eV at the lower density, so the main value isn't a lone dopant's."]}, "run_times": ["r²SCAN relaxation in our DFT code, 18 runs (136 atoms): 268 to 949 s each on 16 vCPUs (AMD EPYC).", "search of the dopant's sites with the learned potential PET-MAD (136 atoms): 138 s on 16 vCPUs (Intel Xeon).", "r²SCAN single point in our DFT code, 22 runs (2 to 136 atoms): 6 to 748 s each on 16 vCPUs (AMD EPYC).", "HSE06 single point in our DFT code, 6 runs (136 atoms): 300 to 711 s each on 60 vCPUs (Intel Xeon).", "HSE06 single point in our DFT code, 4 runs (136 atoms): 365 to 409 s each on 32 vCPUs (AMD EPYC).", "HSE06 single point in our DFT code (4 atoms): 12 s on 16 vCPUs (AMD EPYC).", "HSE06 single point in our DFT code (2 atoms): 23 s on 16 vCPUs (AMD EPYC).", "run in our DFT code that needed a larger machine (136 atoms): 518 s on 60 vCPUs (Intel Xeon).", "run in our DFT code that needed a larger machine (136 atoms): 450 s on 32 vCPUs (AMD EPYC).", "r²SCAN relaxation in our DFT code, 3 runs (544 atoms): 427 to 4,383 s each on 32 vCPUs (AMD EPYC).", "r²SCAN single point in our DFT code, 3 runs (544 atoms): 574 to 1,029 s each on 60 vCPUs (AMD EPYC, Intel Xeon).", "r²SCAN band edges of a bulk crystal in our DFT code, 2 runs (4 atoms): 7 to 9 s each on 16 vCPUs (AMD EPYC).", "HSE06 band edges of a bulk crystal in our DFT code (4 atoms): 11 s on 16 vCPUs (AMD EPYC)."]}